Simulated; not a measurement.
{"formula": "SrFe(CO3)2", "space_group": "P-1", "property": "dielectric response", "method": {"name": "r²SCAN+U (U = 2.5 eV on Fe) finite displacements for the vibrations and the Born charges, by forces and Berry phases, and HSE06 perturbation theory for the electronic permittivity, at 0 K, in its magnetic order", "program": "dft", "known_error": "In our tests of this method on magnetic insulators in which HSE06 gave a value, most of them with a U, the electronic permittivity was typically 5% from the measured one (12 crystals, whose mean errors reached 10%), and the static one typically 7% (15, many measured at room temperature, whose mean errors reached 21%)."}, "notes": ["Perturbation theory here doesn't take r²SCAN with spin, so the electronic permittivity is HSE06's, on the same structure.", "The indices and the reflectance, at normal incidence, hold well below the gap and above the vibrations, and the polarisability is by Clausius and Mossotti's relation. A single permittivity is a mean over directions, and the single index and the reflectance follow from the mean electronic permittivity. The principal indices are listed lowest first, and the birefringence is their spread.", "Tensors have x along a and y in the plane of a and b, and a Born tensor is that of the atom at its site's listed position, with a row for each direction of the field. An element's sites are numbered in the structure's order.", "The listed frequencies are harmonic, at Γ and transverse, with each degenerate set given once. Stability away from Γ wasn't calculated.", "The remaining notes are on the crystal's structure and ground state.", "In our tests on oxides, the gap in r²SCAN with a U missed measured ones by 0.5 eV on average, and was about as often too wide as too narrow.", "r²SCAN+U can choose the wrong magnetic order, or give one to a crystal that really has none.", "With a U, an order of the d orbitals can distort a crystal far more than it really does."], "caution": "The crystal's structure or ground state is in some doubt; see the notes after the results.", "structure": {"cell": {"a": 4.911, "b": 4.92, "c": 6.208, "alpha": 90.62, "beta": 112.41, "gamma": 118.47}, "sites": [["Sr", "1a", 0, 0, 0], ["Fe", "1g", 0, 0.5, 0.5], ["C", "2i", 0.4771, 0.2413, 0.7221], ["O", "2i", 0.2402, 0.2909, 0.7205], ["O", "2i", 0.243, 0.527, 0.2706], ["O", "2i", 0.4381, 0.9658, 0.731]], "relaxed_in": "r²SCAN+U (U = 2.5 eV on Fe)", "starting_structure": "a calculated one from the Open Quantum Materials Database"}, "values": {"static_permittivity": 10.1, "electronic_permittivity": 2.79, "ionic_permittivity": 7.29, "refractive_index": 1.67, "principal_refractive_indices": [1.539, 1.728, 1.734], "birefringence": 0.195, "reflectance_below_the_gap": 0.063, "electronic_polarisability_Å3_per_formula_unit": 10.6, "static_permittivity_tensor": [[10.3, -0.51, -0.6], [-0.51, 9.5, -0.51], [-0.6, -0.51, 10.5]], "electronic_permittivity_tensor": [[2.99, 0, 0.02], [0, 3.01, -0.02], [0.02, -0.02, 2.37]], "born_charges_e": [{"site": "Sr", "mean": 2.55, "tensor": [[2.48, 0.13, 0.02], [-0.13, 2.51, -0.02], [0, 0, 2.64]]}, {"site": "Fe", "mean": 2.42, "tensor": [[2.62, -0.32, 0.17], [0.12, 2.51, -0.19], [0.1, -0.18, 2.12]]}, {"site": "C", "mean": 2.32, "tensor": [[3.33, 0.15, 0.08], [-0.14, 3.35, -0.03], [0.11, -0.04, 0.27]]}, {"site": "O1", "mean": -1.63, "tensor": [[-2.67, 0.29, -0.1], [0.34, -1.32, 0.29], [-0.08, 0.25, -0.92]]}, {"site": "O2", "mean": -1.59, "tensor": [[-1.84, -0.75, 0.15], [-0.68, -2.07, -0.11], [0.13, -0.09, -0.87]]}, {"site": "O3", "mean": -1.57, "tensor": [[-1.38, 0.4, -0.22], [0.48, -2.48, -0.04], [-0.21, -0.03, -0.86]]}], "infrared_active_frequencies_cm-1": [78, 92, 109, 182, 185, 219, 271, 288, 318, 705, 716, 854, 1096, 1389, 1431], "permittivity_that_each_adds": [2.26, 1.32, 1.05, 0.36, 0.28, 0.06, 0.65, 0.38, 0.45, 0.01, 0.0, 0.02, 0.0, 0.23, 0.22], "other_optical_frequencies_cm-1": [143, 153, 171, 271, 282, 337, 697, 711, 860, 1097, 1400, 1455], "highest_polar_longitudinal_frequency_cm-1": 1581}, "ground_state": {"method": "r²SCAN+U", "program": "dft", "energy_above_hull_meV_per_atom": 22, "magnetic_order": "antiferromagnetic"}, "notes_on_the_results": {"notes": ["Of the 7.29 that the ions add to the mean permittivity, 2.26 comes from the vibration at 78 cm⁻¹ (kinetic energy 64% O and 29% Sr), 1.32 from that at 92 cm⁻¹ (52% O and 40% Sr) and 1.05 from that at 109 cm⁻¹ (49% O and 39% Sr). The polar vibrations' mean frequency, weighted by what each adds and taken over inverse squares, is 105 cm⁻¹.", "The lowest optical vibration's kinetic energy is 64% O and 29% Sr, and the highest one's 74% C and 26% O.", "The structure's symmetry forbids piezoelectricity.", "For comparison, the crystal was relaxed again and calculated wholly in PBEsol, with a U of 3.5 eV on Fe. Its volume there is 1.0% smaller. Its gap on the k-mesh is then 3.08 eV. That gives a mean electronic permittivity of 3.09 and a static one of 10.6, with the lowest vibration at 81 cm⁻¹. That relaxation, and any run in PBEsol with phonons or Berry phases, count in this record's times, but not in its values.", "The remaining notes are on the crystal's structure and ground state.", "The crystal's relaxation began in space group R-3m with 10 atoms in the primitive cell, and didn't keep that symmetry.", "The pattern of the opposed spins is in doubt, since the order that was lowest in rougher runs seems to lack a change of structure by which the ground state gained."]}, "run_times": {"this_property": ["r²SCAN+U finite-difference Γ-point phonons with their ground state (20 atoms, 48 k-points, spin-polarised): 17 min on 16 vCPUs (Intel Xeon).", "r²SCAN+U single point with Berry-phase polarisation, 31 runs (20 atoms, 60 k-points, spin-polarised): 9 to 42 s each on 16 vCPUs, summing to 15 min.", "HSE06 single point (20 atoms, 18 k-points, spin-polarised): 6.5 min on 16 vCPUs (Intel Xeon).", "HSE06 DFPT permittivity and Born charges with their ground state (20 atoms, 18 k-points, further k-points of its own for the field's response, spin-polarised): 4.7 min on 32 vCPUs (Intel Xeon).", "PBEsol+U single point, 4 runs (20 atoms, spin-polarised): from 15 s (24 k-points, light settings) to 31 s (48 k-points) on 4 vCPUs (Intel Xeon), summing to 90 s.", "PBEsol+U single point (20 atoms, 160 k-points, spin-polarised): 23 s on 16 vCPUs (Intel Xeon).", "PBEsol+U search for the lowest filling of the orbitals, 2 runs (20 atoms, 18 k-points, spin-polarised, light settings): 19 to 33 s each on 4 vCPUs (Intel Xeon).", "PBEsol+U relaxation (20 atoms, 48 k-points, spin-polarised, 7 steps): 18 s on 16 vCPUs (Intel Xeon).", "PBEsol+U single point with band energies, 2 runs (20 atoms, 160 k-points, spin-polarised): 13 s (bands at 29 k-points) and 31 s (bands at 153 k-points) on 16 vCPUs (Intel Xeon).", "PBEsol+U DFPT Γ-point phonons, permittivity and Born charges with their ground state (20 atoms, 48 k-points, spin-polarised): 33 min on 16 vCPUs (Intel Xeon).", "Together these used 22 vCPU-hours."]}}